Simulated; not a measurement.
{"formula": "V2AlC", "space_group": "P6_3/mmc", "property": "the elastic constants, and the bulk, shear and Young's moduli, in HSE06", "method": {"name": "small strains in HSE06, starting from the crystal as relaxed in HSE06", "program": "dft", "run_in": "HSE06", "as_run": ["The DFT code strained the relaxed crystal in HSE06. Its stresses are corrected for a coarse k-mesh by runs of r²SCAN. r²SCAN has next to no gap there, so that correction is rough."], "in_general": "The crystal is relaxed in HSE06, with D3 dispersion if its ground state is in HSE06+D3 or has layers, chains or molecules, and strained slightly along each independent direction, in its magnetic order. Each cell's atoms are relaxed on a coarse k-mesh, and r²SCAN's change of stress on a fine one corrects for that, except in magnetic, correlated or nearly gapless insulators. The moduli are Hill's means at 0 K. The DFT code relaxes the crystal and each strained cell's atoms, and gives the stresses. Our own scripts combine them and fit the constants.", "caveats": ["Those differ slightly, which adds to the error of any difference between the runs, and can by itself fail a check."]}, "caution": "Some of these results are doubtful; see the notes after them.", "values": {"bulk_modulus_in_HSE06_in_GPa": 196, "shear_modulus_in_HSE06_in_GPa": 139, "Young's_modulus_in_HSE06_in_GPa": 337}, "structure": {"cell": {"a": 2.874, "c": 12.992}, "sites": [["V", "4f", "1/3", "2/3", 0.5847], ["Al", "2c", "1/3", "2/3", 0.25], ["C", "2a", 0, 0, 0]], "relaxed_in": "HSE06", "starting_structure": "a calculated one from the Materials Project"}, "notes_on_the_results": {"notes": ["The DFT code strained the relaxed crystal in HSE06. Its stresses are corrected for a coarse k-mesh by runs of r²SCAN. r²SCAN has next to no gap there, so that correction is rough.", "Elastic constants in GPa (atoms relaxed under strains of about 2%, x along a and y in the plane of a and b): C₁₁ = 364, C₁₂ = 91.7, C₁₃ = 126, C₃₃ = 350, C₄₄ = 161.", "A polycrystal, by Hill's mean: bulk modulus 196 GPa, shear modulus 139 GPa, Young's modulus 337 GPa, Poisson's ratio 0.21.", "With 300 k-points on the coarse mesh in place of 162, the bulk and shear moduli are 196 and 138 GPa, and single strains' stiffnesses move by up to 1%.", "Held at the hybrid's lattice and not its own, and with its atoms relaxed, r²SCAN gives a bulk modulus of 201 GPa and a shear modulus of 144 GPa."], "on_the_method": {"caveats": ["With 300 k-points on the coarse mesh in place of 162, the bulk and shear moduli are 196 and 138 GPa, and single strains' stiffnesses move by up to 1%."]}}, "run_times": {"this_calculation": ["r²SCAN relaxation in a fixed cell for the elastic constants, 5 runs (8 atoms, 3,174 k-points): from 18 s (4 steps) to 97 s (5 steps) on 16 vCPUs, summing to 3.7 min.", "HSE06 relaxation in a fixed cell for the elastic constants, 4 runs (8 atoms, 162 k-points): from 55 s to 3.5 min (both of those: 4 steps) on 16 vCPUs, summing to 9.4 min.", "r²SCAN single point for the elastic constants, 8 runs (8 atoms): from 6 s (162 k-points) to 11 s (300 k-points) on 4 vCPUs (Intel Xeon), summing to 63 s.", "r²SCAN single point for the elastic constants, 2 runs (8 atoms, 3,174 k-points): 20 to 21 s each on 4 vCPUs (Intel Xeon).", "r²SCAN single point for the elastic constants, 2 runs (8 atoms, 3,174 k-points): 14 to 22 s each on 16 vCPUs.", "HSE06 single point for the elastic constants, 4 runs (8 atoms, 300 k-points): 36 to 80 s each on 16 vCPUs, summing to 3.5 min.", "Together these used 4.7 vCPU-hours."]}}